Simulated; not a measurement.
{"formula": "Zr9Co7In14", "space_group": "Fm-3m", "property": "surface energy and work function", "of": {"face": "(1 0 0)", "termination": "half a plane of In, with Co at 0.37 Å beneath it as cut"}, "method": {"name": "r²SCAN on a slab", "program": "dft", "known_error": "In our r²SCAN tests on four faces of Fe and Ni, work functions were 0.25 to 1.0 eV too low, and Fe's mean surface energy matched measurement; other magnets' are untested."}, "notes": ["The slab was started in the crystal's magnetic order, and no other was tried at the face.", "The surface stress is rough: in our test on one face of a metal, it went from 0.8 to 1.9 N/m with the mesh and the thickness.", "The moments are sizes, for each element's outermost atoms, however deep those lie. Each is within a sphere whose radius is about 0.4 of its atom's shortest bond, so a change in that bond at the face changes the value by that alone.", "The cut leaves half of one plane on each side, and a face that ends in a whole plane can have very different values.", "The cut breaks 22.7 Zr–In (2.97 to 3.27 Å), 18.2 In–In (2.98 to 3.64 Å) and 9.1 Co–In (2.67 Å) bonds per nm², for the two new faces together.", "The slab is bare and stoichiometric. A learned potential (PET-OMat) chose its cut and starting positions, from which r²SCAN relaxed it. A reconstruction may have been missed, and no other thickness was tried.", "The remaining notes are on the crystal's structure and ground state.", "r²SCAN puts the magnetic metals Cr, Fe and Co too low in energy beside many of their compounds, so one that has been made can seem unstable, most of all where that element is among its competing phases.", "r²SCAN can give a metal moments that are too large, or that the real one lacks, and can choose the wrong order."], "caution": "Some of these results are doubtful; see the notes after them.", "values": {"surface_energy_J_per_m2": 1.39, "work_function_eV": 4.26, "tensile_surface_stress_averaged_over_directions_N_per_m": 1.8, "outer_atoms_move_out_from_slab_middle_A": {"In": -0.12}, "moment_within_spheres_of_topmost_atoms_μB": {"Co": 1.12}, "their_moment_within_spheres_in_the_crystal_μB": {"Co": 0.3}}, "structure": {"cell": {"a": 13.278}, "sites": [["Zr", "4a", 0, 0, 0], ["Zr", "32f", 0.3789, 0.3789, 0.3789], ["Co", "4b", 0.5, 0.5, 0.5], ["Co", "24e", 0.2776, 0, 0], ["In", "8c", 0.25, 0.25, 0.25], ["In", "48h", 0, 0.1707, 0.1707]], "relaxed_in": "r²SCAN", "starting_structure": "a calculated one from the Materials Project", "slab": {"atoms": 60, "thickness_A": 13.3, "surface_cell": {"a": 9.39, "b": 9.39, "gamma": 90.0}}}, "ground_state": {"method": "r²SCAN", "program": "dft", "energy_above_hull_meV_per_atom": 17, "magnetic_order": "ferromagnetic"}, "notes_on_the_results": {"notes": ["Another cut of this face, which the learned potential puts about as low or lower, wasn't calculated to the end or failed a check."]}, "run_times": {"this_property": ["The learned potential PET-OMat, first guess at the structure, which DFT may not use (30 atoms): 10 s on 4 vCPUs (AMD EPYC).", "The learned potential PET-OMat, screening and relaxations of candidate slabs, 3 runs (at most 96 atoms): from 44 s (1 face) to 2.2 min (4 faces) on 16 vCPUs, summing to 4.0 min.", "r²SCAN relaxation in a fixed cell, 4 runs (spin-polarised, cell with vacuum): from 2.4 min (60 atoms, 16 k-points, 6 steps) to 4.8 min (60 atoms, 16 k-points, 10 steps) on 16 vCPUs, summing to 16 min.", "r²SCAN single point, 5 runs (spin-polarised): from 2.8 min (30 atoms, 324 k-points) to 6.3 min (90 atoms, 30 k-points, cell with vacuum) on 16 vCPUs, summing to 22 min.", "r²SCAN single point, 2 runs (spin-polarised): 14 s (60 atoms, 36 k-points, cell with vacuum) and 15 s (30 atoms, 420 k-points) on one H100 GPU.", "Together these used 11 vCPU-hours and 29 s of an H100.", "These runs were for 4 cuts of its faces together."]}}